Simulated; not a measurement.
{"film": "Mo", "face": "Mo(111)", "precursor": "MoCl5", "co_reactants": ["SiH4"], "about": "A calculated cycle of thermal atomic layer deposition (ALD), in growth on one face of the film itself, so it says nothing of nucleation on another material. Its values are calculated, and use a measurement only where they say so. The precursor and the process may never have been tried, and volatility wasn't calculated. * marks an adsorbed species, (g) a gas and (s) a solid. Formulas show which atoms are joined, and no multiple bonds.", "caveat": "In rev-vdW-DF2's tests of this slab with Cl, CO and an adatom, a finer k-mesh than the energies' moved an energy of adsorption by up to 0.03 eV (1.5%), a wider cell (where the site was the same) by 0.010 eV (0.6%), and more held layers by 0.06 eV (3.7%), where the percentages are of those energies' mean size.", "series": ["Thermal ALD on Mo(111) with SiH4, in which the metal's precursor changes", "Thermal ALD on Mo(111) from MoCl5, in which the co-reactant changes", "Thermal ALD from MoCl5 and SiH4, in which the film or its face changes"], "conditions": "MoCl5 at 10 Pa for 2 s, then SiH4 at 100 Pa for 10 s, each followed by 5 s in vacuum.", "method": {"slab": "The slab was cut from the crystal at rev-vdW-DF2's lattice (a = 3.149 Å), and is 9.7 Å thick, with its lowest 50% of atoms held. In rev-vdW-DF2 its surface energy is 8% above that of the lowest face that was tried, (110).", "dft": "Plane-wave PAW DFT in our DFT code. Each adsorbed fragment and each step was calculated alone on a slab about 11 to 14 Å wide. Learned potentials proposed poses and paths, and rev-vdW-DF2 gave the structures and the adsorbates' harmonic vibrations. r²SCAN+rVV10, optB88-vdW and RPBE are single points on those. optB88-vdW is close kin to rev-vdW-DF2, so their agreement shows little. RPBE has no dispersion, and can leave a molecule unbound on those structures, which acts as a false barrier to its landing, so its kinetics means little for bulky precursors.", "network": "The steps were listed by rule: the loss of each ligand, the scissions of small fragments, chosen transfers of H and of ligands, and the ways to volatile products. A step outside that list may be faster. A metal complex or silane that any of our cycles doses is taken only in the pose in which it lands, even where a step makes it on the face. Some have a form that is lower by 0.2 to about 2 eV, so such a step can be far too slow.", "rates": "Harmonic transition-state theory, on the adsorbates' own modes less a saddle's lowest, with those under 50 cm⁻¹ raised to that, and ideal gases with their full entropy. There's no tunnelling, and equivalent paths count once. Diffusion and a molecule's landing in its adsorbed state are assumed to have no barrier. An atom joins or leaves a solid, with no barrier, as a bare adatom. On a flat face a lone one usually lies well above the solid, so the last ligand may leave more easily at a real step or island. A metal atom can also do so with one of the face's O, as at a kink, and in a further run with one halogen. Either can give etching, which may or may not be real. Where DFT's layers of a compound film's own elements, or of Al or Zn, gather into islands, atoms also pass straight between those and the solids, which can speed etching as well as growth, though a step's values are a lone adatom's. Other atoms first have to leave theirs.", "simulation": "Our own mean-field rate equations, with 15 sites a nm² and nothing fitted to measurements, ran from the clean face for up to 100 cycles. Residues can go on building up for thousands, so even a growth that isn't marked as still changing may later fall, or stop. By-products never return, one with a metal, Si or B but no C or H leaves no faster than its vapour pressure in that functional allows (where it isn't also a reactant, and the calculated solids and 100 Pa of O2 can make it up; RPBE's is often many powers of ten above the others', and can give false etching), and the face keeps its structure. In a cycle, residues stay on top and block the face, and a solid that their chemical potentials favour is only noted. The precursor was also run by itself, on the steps that all its cycles on this face share, and once more with its metal's carbides, nitrides, oxides and phosphides free to grow and one atomic layer of the film within reach. Any carbon of its own can also become graphite, with no barrier, in a third such run, and in no other. In those three its own O, and its N except on a nitride, are crowded as its other fragments are. No other solid has a surface of its own, so the model can miss the growth of an oxide that ends a real window. The cycles ended sooner only where they repeated exactly, or were very slow to integrate. Any others are marked as still changing if their deposit varied by over 5% plus 0.005 atoms a nm² in the last 30, unless they swing. A swing's mean can depend on the time steps. Si or B that nothing takes up stays adsorbed, so its dose limits itself by assumption. Bare foreign adatoms that are under 1e-20 a site name no solid, unless the face also holds islands of them, or bare carbon chains.", "crowding": "A fragment's binding weakens as in DFT's layers of it, or of one with the same two or more atoms other than H, and steeply beyond the densest, which a small cell can make too sharp for a large ligand. Any other, and NH3, is raised by the layer's spreading pressure times its van der Waals footprint, and if it's volatile by at most its binding. Any attraction in DFT's layers is left out, unless single atoms gather into islands. A gas with a calculated vapour pressure counts as volatile above 1e-4 Pa, a sharp switch that can itself start or stop the growth. Only this cycle's own layers lend their curves, so another cycle on this face may crowd the same fragment differently. A molecule that may lie on top of the layer takes almost no room, so one that evaporates slowly can pile up past a layer. A metal complex's saddle is raised as its reactants are, and any other by the mean of its two sides. There are no hydrogen bonds between unlike species, so NH3 and H2O are hindered too much. In 5678 of our rev-vdW-DF2 calculations of a fragment or a saddle in a layer of another, made after this rule was chosen, the mean rise was 0.52 eV, and 0.80 eV by this rule, whose mean error was 0.50 eV (77% of the rises' mean size). 40% of those layers were of O, CO, Cl or F, and 75% on pure metals. A full layer can jam, since a step's products need their whole size in it, which can give a false lack of growth. Growth can be very sensitive to those sizes: making one residue 7% smaller cut one cycle's a hundredfold, and giving fragments that differ only in H their own sizes, in place of one, moved some onsets by over 200 K, in several functionals alike. The model also assumes that H crowds only H, that bare metal atoms crowd only each other, that a co-reactant's own O, N, halogen, Si, B, Al or Zn species crowd only each other (but for O beside a halide or oxide precursor), and that all the rest crowd each other. In DFT's layers those groups do crowd each other. The assumption stands in for a real layer's defects and for reactions on top of it, so the groups' amounts can add up to more than a real face holds. One further run has a single group."}, "checks_against_measurements": ["This model missed our pass mark against published processes (70% of each outcome right, and temperatures within 50 K, better than guessing their median and 75% in order). So did an earlier version, whose cases guided its changes. It ran at its own doses, on flat faces, and is fitted to no case, but wasn't built blind to any. Growth counted, self-limited or not, at any temperature that the paper tried, unless one foreign solid stayed favoured. The figures are rev-vdW-DF2's. Its new cases are too few for a pass. Of 6 processes that grew the metal, it grew it in 3, but all of those are just old cases with one more dose. In 6 that grew an oxide or a nitride, it grew no metal, but nothing else either. For 7 precursors, its temperatures of decomposition were a mean 219 K from the published ones (42% of the absolute temperature; +162 K with its sign), or 120 K (23%; +40 K) if their carbon can become graphite, against 85 K for guessing their median. Many of the published ones are only upper bounds, and one is disputed. On the old cases, which are no test of the changes, it grew the metal in 19 of the 24 that did (RPBE in 4, and rev-vdW-DF2 in 2 if every adsorbate crowds every other), and wrongly in 3 of the 11 that didn't. It was off by 78 K (16%; +58 K) in 18 lowest reported temperatures of growth, against 47 K for guessing, and by 267 K (50%; +255 K) in 8 of decomposition, or 126 K (24%; +37 K) with graphite, against 86 K. Temperatures outside 50 to 650 °C count as those ends, and without graphite 9 of the 15 precursors didn't decompose below 650 °C. Most of the processes that grew the metal burn the ligands of Ru, Rh or Ir, and none confirms the model's growth from a chloride, or of a silicide or an aluminide.", "The model also missed our pass mark on published processes for Co, Cu, Ni, Pt, W and four nitrides, with no silicide or aluminide among them. They were listed beforehand, but the model was then changed after runs on closely related cycles, and a few weren't calculated. In rev-vdW-DF2 it grew the metal in 13 of 15 that did (7 if every adsorbate crowds every other, and 4 in RPBE), though two of those were only a Cu precursor's own decomposition. The count stayed at 13 until more of nitrogen's steps were added, which made it 14, but that came after these results had been seen, so the gain is no test. It grew the metal in just 2 of 12 more that had been set aside as poorer tests. It grew a conducting nitride in 2 of 10 that did, and only from 450 °C. Of 28 that gave an oxide, another nitride or nothing, it wrongly grew the conductor in 11 (4 with that crowding), and nothing in 14. With O₂ or O₃ as the only co-reactant, all 12 processes of Co, Cu, Ni and W really gave oxides, but it gave the metal in 7. It was off by a mean 122 K (23% of the absolute temperature; +89 K with its sign) in 11 lowest reported temperatures of growth, most of all on the nitrides, against 79 K for guessing their median. In 11 temperatures of decomposition, many only bounds and none on Cu or Ni, it was off by 264 K (51%; +264 K), or 135 K (26%; +84 K) with graphite, against 66 K. Those figures count as 650 °C the 2 that didn't grow below that, and the 7 that didn't decompose (1 with graphite).", "Against the tabulated enthalpies of 26 whole reactions of 12 precursors (halides, carbonyls and RuO₄), for each molecule of precursor, the mean absolute error was 1.57 eV (47% of the mean size) in rev-vdW-DF2, 1.59 (47%) in r²SCAN+rVV10, 1.94 (57%) in optB88-vdW and 1.76 (52%) in RPBE. Every one was too far uphill in every method, so the methods' spread doesn't show this error. VASP repeated three of them in all but RPBE, and was a further 0.05 to 0.36 eV uphill (2% to 13% of the error). In rev-vdW-DF2, 93 differences between them of over 0.3 eV (5.1 on average) were 15% off, and 95% had the right sign. So rev-vdW-DF2 missed our pass mark (0.5 eV and 15%). For 3 that burn two precursors' ligands, the mean absolute error was 5.53 eV (8.9% of the mean size) in rev-vdW-DF2, 4.46 (7.1%) in r²SCAN+rVV10, 5.67 (9.1%) in optB88-vdW and 4.88 (7.8%) in RPBE. So rev-vdW-DF2 missed our pass mark (the same).", "Against 15 barriers of small molecules on Ru, Rh, Ir and NiAl, derived from measurements (three are those of functionals that match molecular beams, one of them RPBE), the mean absolute error was 0.41 eV (46% of the mean size) in rev-vdW-DF2, 0.50 (55%) in r²SCAN+rVV10, 0.35 (39%) in optB88-vdW and 0.16 (18%) in RPBE. On average rev-vdW-DF2 put the 7 from the gas 0.56 eV (77%) too low, the 5 splittings on the surface 0.29 eV (31%) too low and the 3 recombinations 0.28 eV (22%) too high. In rev-vdW-DF2, 29 differences between them of over 0.2 eV (0.87 on average) were 58% off, and 86% had the right sign. So rev-vdW-DF2 missed our pass mark (0.2 eV and 25%, with differences under 50% off and 85% right in sign). RPBE met it. Trends between faces are barely tested. No measured case had a halogen, a precursor or a large ligand, or was on Mo or a silicide.", "Against 9 binding energies of H, O and small molecules on Ru, Rh and Ir, derived from measurements, the mean absolute error was 0.33 eV (29% of the mean size) in rev-vdW-DF2, 0.49 (43%) in r²SCAN+rVV10, 0.33 (29%) in optB88-vdW and 0.29 (25%) in RPBE. In rev-vdW-DF2, all of them were too strong. RPBE's error is mostly that of NH₃ and two alkanes, which it binds too weakly or not at all. In rev-vdW-DF2, 7 differences between them of over 0.2 eV (0.61 on average) were 25% off, and 100% had the right sign. So rev-vdW-DF2 missed our pass mark (0.2 eV and 25%, with differences under 50% off and 85% right in sign). Trends between faces are barely tested. No measured case had a halogen, a precursor or a large ligand, or was on Mo or a compound."], "this_network": {"fragments": 26, "steps": {"with a saddle": 17, "with no saddle on their lowest proposed path": 6, "with an estimated top": 5, "dropped, since a fragment of theirs falls apart by itself": 7}, "layers": 6}, "how_steps_are_given": "Each functional's list is the reaction energy and the barrier (electronic, in eV), and log10 of the rate constant per second at 200, 300 and 400 °C. All are for the bare face, and count from reactants that lie apart, so crowding changes them. A rate is the constant times each reactant's coverage, and a landing's is for one site at its dose's pressure. The bonds and the prefactor are rev-vdW-DF2's, and the prefactor goes with the electronic barrier at 300 °C. The lists of fastest steps rank only scissions, chosen transfers and desorption, and not additions or most other reverse steps, which may be faster.", "cycle": {"simulation": "rev-vdW-DF2's at 450 °C", "outcome": "self-limited growth", "its last cycle's balance for each Mo atom, to two figures, without traces but with side reactions, which an endless supply of gas can make huge": "1100 MoCl5(g) + 26 SiH4(g) → Mo(s) + 1100 MoCl4(g) + 15 SiCl4(g) + 11 SiCl2(g) + 520 Cl2(g) + 48 H2(g) + 8.9 HCl(g) + 0.091 Cl(g)", "doubt": "For its gases to leave at 450 °C, the model's crowding has to weaken their binding: MoCl4's by at least 2.9 eV, Cl2's by at least 3.7 eV and SiCl4's by at least 5.0 eV. On a real face they may stay, or react in another way.", "route": "One closed route along that cycle's net flows, for one unit of Mo. Others run beside it, so its net reaction needn't be the balance.", "net": {"reaction": "MoCl5(g) + 5/4 SiH4(g) → Mo(s) + 5/4 SiCl4(g) + 5/2 H2(g)", "electronic energy, and free energy at 200, 300 and 400 °C with each gas at 1 bar, in eV": {"rev-vdW-DF2": [-3.28, -3.94, -4.06, -4.19], "r²SCAN+rVV10": [-3.38, -4.05, -4.17, -4.3], "optB88-vdW": [-3.05, -3.71, -3.84, -3.96], "RPBE": [-2.95, -3.61, -3.74, -3.86]}, "agreement": "The functionals agree on the sign at 300 °C, where they differ by up to 0.43 eV, or 11% of its mean size.", "by_other_methods": {"about": "Enthalpy at 298 K, partly from measurement. The gases and the solid's free atoms are in each method, in Gaussians, with rev-vdW-DF2's vibrations. The atoms condense by their elements' measured enthalpies of sublimation (CRC Handbook, 2000), and a compound forms from its elements in rev-vdW-DF2. It has no spin–orbit coupling, whose lowering of a heavy atom would put deposition further downhill. No rate or simulation uses it. Against the tabulated enthalpies of 12 reductions of gaseous halides and oxides by H₂, the mean absolute error was 0.46 eV (20% of the mean size) in ωB97M-V, 0.55 (23%) in ωB97M(2) and 0.35 (15%) in CCSD(T). So ωB97M-V missed our pass mark (0.5 eV and 15%). On the 26 reactions by which the slabs' methods were checked, the mean absolute error was 0.72 eV (21% of the mean size) in ωB97M-V, 0.85 (25%) in ωB97M(2) and 0.32 (9.4%) in CCSD(T). On the 3 that burn ligands, the mean absolute error was 1.68 eV (2.7% of the mean size) in ωB97M-V, 1.68 (2.7%) in ωB97M(2) and 0.32 (2.1%) in CCSD(T) (on the 1 that gave a value). No scored case had Rh or Ir.", "enthalpy_at_25_°C_eV": {"CCSD(T)": -4.94, "ωB97M-V": -5.14, "ωB97M(2)": -4.58}}}, "doses": [{"dose": "MoCl5", "sum": "MoCl5(g) + 1/2 Si* → MoCl3* + 1/2 SiCl4(g)", "steps": [{"step": "MoCl5(g) → MoCl5*", "rev-vdW-DF2": [-6.95, 0.0, 3.7, 3.6, 3.6], "r²SCAN+rVV10": [-7.53, 0.0, 3.7, 3.6, 3.6], "optB88-vdW": [-6.86, 0.0, 3.7, 3.6, 3.6], "RPBE": [-4.98, 0.0, 3.7, 3.6, 3.6]}, {"step": "MoCl5* → MoCl2* + 3 Cl*, with no saddle by assumption", "note": "Many starts of MoCl5* fell apart as they relaxed on the learned potential PET-MAD, so the simulation lets it split and rejoin with no saddle, beside any path that has one. DFT didn't test that.", "reaction_energy_eV": {"rev-vdW-DF2": -2.93, "r²SCAN+rVV10": -3.2, "optB88-vdW": -2.94, "RPBE": -3.15}}, {"step": "MoCl2* + Cl* → MoCl3*", "rev-vdW-DF2": [0.18, 0.43, 7.7, 8.5, 9.1], "r²SCAN+rVV10": [0.24, 0.51, 6.8, 7.8, 8.4], "optB88-vdW": [0.18, 0.4, 8.1, 8.8, 9.3], "RPBE": [0.14, 0.32, 8.9, 9.5, 9.9], "bonds_at_the_saddle": "Mo–Cl 3.53 Å", "log10_prefactor": 12.3}, {"step": "4 Cl* + Si* → SiCl4(g)", "times": "1/2", "note": "No minimum was found for SiCl4*, whose pieces stand for it.", "rev-vdW-DF2": [7.25, 7.25, -62.2, -48.9, -39.6], "r²SCAN+rVV10": [8.07, 8.07, -71.0, -56.1, -45.8], "optB88-vdW": [7.18, 7.18, -61.6, -48.3, -39.1], "RPBE": [5.72, 5.72, -46.0, -35.5, -28.2], "log10_prefactor": 14.8}]}, {"dose": "SiH4", "sum": "MoCl3* + 5/4 SiH4(g) → Mo(s) + 3/4 SiCl4(g) + 5/2 H2(g) + 1/2 Si*", "steps": [{"step": "MoCl3* → MoCl2* + Cl*", "rev-vdW-DF2": [-0.18, 0.25, 10.2, 10.7, 11.0], "r²SCAN+rVV10": [-0.24, 0.28, 9.9, 10.4, 10.7], "optB88-vdW": [-0.18, 0.21, 10.5, 10.9, 11.2], "RPBE": [-0.14, 0.18, 10.9, 11.3, 11.5], "bonds_at_the_saddle": "Mo–Cl 3.53 Å", "log10_prefactor": 12.8}, {"step": "MoCl2* → MoCl* + Cl*", "rev-vdW-DF2": [-0.03, 0.23, 10.2, 10.7, 11.0], "r²SCAN+rVV10": [-0.07, 0.24, 10.1, 10.6, 10.9], "optB88-vdW": [-0.03, 0.24, 10.2, 10.6, 10.9], "RPBE": [0.03, 0.34, 9.1, 9.7, 10.2], "bonds_at_the_saddle": "Mo–Cl 3.09 Å", "log10_prefactor": 12.7}, {"step": "SiH4(g) → SiH4*", "times": "5/4", "rev-vdW-DF2": [-0.51, 0.0, 5.2, 5.1, 5.1], "r²SCAN+rVV10": [-0.59, 0.0, 5.2, 5.1, 5.1], "optB88-vdW": [-0.49, 0.0, 5.2, 5.1, 5.1], "RPBE": [-0.01, 0.0, 3.5, 3.6, 3.8]}, {"step": "MoCl* → Mo* + Cl*", "rev-vdW-DF2": [0.15, 0.39, 8.5, 9.2, 9.7], "r²SCAN+rVV10": [0.15, 0.41, 8.2, 9.0, 9.5], "optB88-vdW": [0.14, 0.39, 8.5, 9.2, 9.7], "RPBE": [0.24, 0.52, 7.1, 8.1, 8.7], "bonds_at_the_saddle": "Mo–Cl 3.20 Å", "log10_prefactor": 12.6}, {"step": "SiH4* → SiH3* + H*, with no saddle by assumption", "times": "5/4", "note": "Many starts of SiH4* fell apart as they relaxed on the learned potential PET-MAD, so the simulation lets it split and rejoin with no saddle, beside any path that has one. DFT didn't test that.", "reaction_energy_eV": {"rev-vdW-DF2": -2.65, "r²SCAN+rVV10": -3.06, "optB88-vdW": -2.43, "RPBE": -2.51}}, {"step": "SiH3* → SiH2* + H*", "times": "5/4", "rev-vdW-DF2": [-0.22, 0.26, 10.8, 11.3, 11.6], "r²SCAN+rVV10": [-0.25, 0.26, 10.9, 11.3, 11.6], "optB88-vdW": [-0.22, 0.29, 10.6, 11.0, 11.4], "RPBE": [-0.22, 0.27, 10.7, 11.2, 11.5], "bonds_at_the_saddle": "Si–H 1.83 Å", "log10_prefactor": 13.6}, {"step": "SiH2* → SiH* + H*", "times": "5/4", "rev-vdW-DF2": [-0.32, 0.11, 12.2, 12.4, 12.5], "r²SCAN+rVV10": [-0.37, 0.09, 12.3, 12.5, 12.6], "optB88-vdW": [-0.32, 0.12, 12.0, 12.2, 12.4], "RPBE": [-0.33, 0.11, 12.1, 12.3, 12.5], "bonds_at_the_saddle": "Si–H 1.82 Å", "log10_prefactor": 13.3}, {"step": "SiH* → Si* + H*", "times": "5/4", "rev-vdW-DF2": [-0.44, 0.15, 11.8, 12.1, 12.2], "r²SCAN+rVV10": [-0.5, 0.15, 11.8, 12.1, 12.2], "optB88-vdW": [-0.44, 0.16, 11.7, 12.0, 12.2], "RPBE": [-0.44, 0.16, 11.7, 12.0, 12.2], "bonds_at_the_saddle": "Si–H 1.81 Å", "log10_prefactor": 13.4}, {"step": "4 Cl* + Si* → SiCl4(g)", "times": "3/4", "values": "as above"}, {"step": "2 H* → H2*", "times": "5/2", "rev-vdW-DF2": [0.9, 1.0, 2.9, 4.7, 6.0], "r²SCAN+rVV10": [1.05, 1.12, 1.6, 3.7, 5.1], "optB88-vdW": [0.91, 1.03, 2.6, 4.5, 5.8], "RPBE": [0.9, 1.0, 2.9, 4.7, 6.0], "bonds_at_the_saddle": "H–H 1.21 Å", "log10_prefactor": 13.5}, {"step": "H2* → H2(g)", "times": "5/2", "rev-vdW-DF2": [0.22, 0.22, 12.4, 12.7, 12.9], "r²SCAN+rVV10": [0.3, 0.3, 11.6, 12.0, 12.3], "optB88-vdW": [0.19, 0.19, 12.8, 13.0, 13.1], "RPBE": [0.03, 0.03, 13.0, 13.1, 13.1], "log10_prefactor": 14.7}, {"step": "Mo* → Mo(s)", "reaction_energy_eV": {"rev-vdW-DF2": -0.21, "r²SCAN+rVV10": -0.24, "optB88-vdW": -0.19, "RPBE": -0.17}}]}]}, "competing_reactions": {"fastest_steps_of_each_reactant_and_ligand": {"MoCl5*": [{"step": "MoCl5* → MoCl4* + Cl*", "note": "Its lowest proposed path had no saddle. Any further barrier is the height of a pose on that path over the lowest one. In DFT further bonds parted beyond its top.", "rev-vdW-DF2": [-0.64, 0.0, 13.0, 13.1, 13.0], "r²SCAN+rVV10": [-0.69, 0.0, 13.0, 13.1, 13.1], "optB88-vdW": [-0.76, 0.0, 13.0, 13.0, 12.9], "RPBE": [-0.72, 0.0, 12.7, 12.6, 12.5], "log10_prefactor": 13.1}, {"step": "MoCl5* → MoCl2* + 3 Cl*, with no saddle by assumption", "values": "as above"}, {"step": "MoCl5* → MoCl5(g)", "rev-vdW-DF2": [6.95, 6.95, -54.8, -42.1, -33.2], "r²SCAN+rVV10": [7.53, 7.53, -61.0, -47.2, -37.5], "optB88-vdW": [6.86, 6.86, -53.8, -41.3, -32.5], "RPBE": [4.98, 4.98, -33.8, -24.8, -18.4], "log10_prefactor": 19.0}], "SiH4*": [{"step": "SiH4* → SiH3* + H*", "note": "Its lowest proposed path had no saddle. Any further barrier is the height of a pose on that path over the lowest one.", "rev-vdW-DF2": [-2.65, 0.0, 13.0, 13.1, 13.1], "r²SCAN+rVV10": [-3.06, 0.0, 13.0, 13.1, 13.1], "optB88-vdW": [-2.43, 0.0, 13.0, 13.1, 13.1], "RPBE": [-2.51, 0.0, 13.0, 13.1, 13.1], "log10_prefactor": 13.1}, {"step": "SiH4* → SiH4(g)", "rev-vdW-DF2": [0.51, 0.51, 9.4, 10.2, 10.8], "r²SCAN+rVV10": [0.59, 0.59, 8.5, 9.5, 10.1], "optB88-vdW": [0.49, 0.49, 9.6, 10.4, 10.9], "RPBE": [0.01, 0.01, 13.0, 13.1, 13.1], "log10_prefactor": 14.7}]}, "the_precursor_alone": {"about": "One dose and purge of the precursor on the clean face at 400 °C, in rev-vdW-DF2's simulation.", "gases_given_off_less_taken_up_per_nm2": {"MoCl5(g)": -240, "MoCl4(g)": 240, "Cl2(g)": 120, "Cl(g)": 0.0062}, "left_on_each_nm2": {"Cl*": 2.2, "MoCl3*": 2.2, "Mo*": 0.97}, "doubt": "For its gases to leave at 400 °C, the model's crowding has to weaken their binding: MoCl4's by at least 3.0 eV and Cl2's by at least 3.8 eV. On a real face they may stay, or react in another way.", "one_of_its_routes": "MoCl5(g) → MoCl4(g) + 1/2 Cl2(g)", "steps": [{"step": "MoCl5(g) → MoCl5*", "values": "as above"}, {"step": "MoCl5* → MoCl4* + Cl*", "values": "as above"}, {"step": "MoCl4* → MoCl4(g)", "rev-vdW-DF2": [5.66, 5.66, -41.3, -31.0, -23.8], "r²SCAN+rVV10": [5.83, 5.83, -43.1, -32.5, -25.1], "optB88-vdW": [5.66, 5.66, -41.3, -31.0, -23.8], "RPBE": [3.8, 3.8, -21.5, -14.7, -9.9], "log10_prefactor": 18.7}, {"step": "2 Cl* → Cl2(g)", "times": "1/2", "note": "No minimum was found for Cl2*, whose pieces stand for it.", "rev-vdW-DF2": [5.98, 5.98, -48.2, -37.3, -29.6], "r²SCAN+rVV10": [6.59, 6.59, -54.7, -42.6, -34.2], "optB88-vdW": [6.04, 6.04, -48.9, -37.8, -30.1], "RPBE": [5.21, 5.21, -40.1, -30.6, -23.9], "log10_prefactor": 15.3}]}, "by_thermodynamics": {"about": "Each reactant's most favourable overall reaction by itself or with the film, whatever its rate, among the calculated solids and this network's gases, by rev-vdW-DF2's free energy at 300 °C.", "MoCl5": {"reaction": "3/2 Mo(s) + MoCl5(g) → 5/2 MoCl2(s)", "electronic energy, and free energy at 200, 300 and 400 °C with each gas at 1 bar, in eV": {"rev-vdW-DF2": [-3.11, -1.89, -1.65, -1.41], "r²SCAN+rVV10": [-3.41, -2.19, -1.95, -1.71], "optB88-vdW": [-3.35, -2.12, -1.88, -1.64], "RPBE": [-1.74, -0.52, -0.28, -0.04]}, "agreement": "The functionals agree on the sign at 300 °C, where they differ by up to 1.67 eV, or 116% of its mean size."}, "SiH4": {"reaction": "3 Mo(s) + SiH4(g) → Mo3Si(s) + 2 H2(g)", "electronic energy, and free energy at 200, 300 and 400 °C with each gas at 1 bar, in eV": {"rev-vdW-DF2": [-1.44, -1.94, -2.03, -2.13], "r²SCAN+rVV10": [-1.55, -2.05, -2.14, -2.23], "optB88-vdW": [-1.19, -1.69, -1.78, -1.88], "RPBE": [-1.24, -1.74, -1.83, -1.93]}, "agreement": "The functionals agree on the sign at 300 °C, where they differ by up to 0.36 eV, or 19% of its mean size."}}, "decomposition_in_the_gas": {"method": "Single points in Gaussian bases in our DFT code, on PBE0-D3(BJ) structures, for the single steps that a search with the learned potential OrbMol-v2 found likeliest. Saddles have transition-state theory's rates, and bonds that break without one a ceiling, from rejoining at every collision. The rates are for 10 Pa of the vapour in 100 Pa of N2, and are forward ones alone, so less is lost where the products rejoin. Surfaces, chains and routes of several steps aren't counted, and can be far faster. Against 5 measured rates of silanes' and aluminium alkyls' eliminations at high pressure, the rates were off by a mean factor of 18.1 in ωB97M-V, 19.8 in PBE0-D3(BJ) and 86.0 in r²SCAN-D4. As free-energy barriers, in ωB97M-V, 8 differences between them of over 0.2 eV (0.68 on average) were 29% off, and 100% had the right sign. So ωB97M-V missed our pass mark (tenfold, with differences under 50% off and 85% right in sign). No transition metal's rate was checked, nor the slowing at low pressure. These rates aren't in the simulation.", "MoCl5": {"fastest_at_400_°C": "MoCl5 → MoCl4 + Cl", "log10 of a ceiling on the calculated channels' forward rate per second at 200, 300 and 400 °C": {"ωB97M-V": [-2.2, 0.4, 2.0], "PBE0-D3(BJ)": [-3.7, -0.8, 1.1], "r²SCAN-D4": [-5.9, -2.4, -0.1], "ωB97M(2)": [-4.0, -1.0, 0.9], "CCSD(T)": [-3.0, -0.3, 1.5]}}, "SiH4": {"fastest_at_400_°C": "SiH4 → SiH2 + H2", "doubts": ["This molecule is one of the check's. At 837 °C and high pressure, ωB97M-V's rate for single molecules is 7.4 times too slow."], "log10 of the calculated channels' forward rate per second at 200, 300 and 400 °C": {"ωB97M-V": [-13.9, -9.4, -6.3], "PBE0-D3(BJ)": [-14.8, -10.2, -6.9], "r²SCAN-D4": [-15.2, -10.5, -7.2], "ωB97M(2)": [-14.9, -10.2, -7.0], "CCSD(T)": [-14.4, -9.8, -6.7]}}}}, "simulated_growth": {"about": "Simulated every 25 °C. Growth is the metal's atoms a nm² in the last cycle, and counts from 0.15. It's unlimited, as in chemical vapour deposition, if it's over 30 or if a dose of the precursor by itself still deposits over a quarter as much after 200 to 1,900 s of it, on the shared steps, which lack any traps or routes that this cycle's add. That deposit may then still be changing, by tenfold or more. What one reactant deposits otherwise is named at about that share, and etching is a net loss of the metal. Such rates assume an endless supply of gas. Self-limited growth needn't be saturated, since the cycle may clear the residues that stop a reactant by itself. A window is where growth is self-limited, the metal's share of the deposit is within 9 at.% of the film's, the precursor doesn't go on depositing with its residues, and no foreign solid is named. One is named only if it's favoured at the end of every dose (in unlimited growth, of the precursor's), among the elements and the incomplete set of compounds, nearly all binary, that were calculated. The face also has to hold over one atom a nm² of each of its foreign elements, even if only in whole ligands, so a solid may be favoured within a window too. Of several, the one that gains most for each of its atoms is named, though another may be more stable. Where the cycles swing, and no solid passes that test in all of them, one that passes it in over half of them is named. All four functionals put every checked deposition from a halide, a carbonyl or RuO4 too far uphill, by about half of its enthalpy's mean size, so a lack of growth, or etching, may be false even where they agree.", "doubt": "MoCl4 leaves as fast as its vapour pressure in the model allows at 75 °C in optB88-vdW. That rate is an upper bound, and the pressure can be several powers of ten off, so any etching, onset or end of growth there is unsure. At 75 °C in optB88-vdW the cycles don't settle, but swing, and their mean is given. Such swings need the model's uniform layer, and may not be real.", "rev-vdW-DF2": {"outcomes": {"50 °C": "no growth of Mo, with solid Mo3Si favoured", "75 °C": "no growth of Mo", "100 to 425 °C": "etching", "450 to 500 °C": "self-limited growth", "525 to 650 °C": "etching"}, "°C": [100, 150, 200, 250, 300, 350, 400], "Mo in a cycle": [-0.57, -0.57, -0.57, -0.62, -0.69, -0.52, -1.3], "Mo from the precursor alone": [0, 0, 0, 0, 0, -0.038, -2.7], "at_75_°C_where_the_cycles_give_no_growth": {"left_on_each_nm2": {"Si*": 18, "Cl*": 6.8, "H*": 4.3, "MoCl3*": 0.11}}}, "r²SCAN+rVV10": {"outcomes": {"50 to 100 °C": "no growth of Mo, with solid Mo3Si favoured", "125 to 150 °C": "etching, with solid Mo3Si favoured", "175 to 475 °C": "etching", "500 to 575 °C": "self-limited growth", "600 to 650 °C": "etching"}, "°C": [100, 150, 200, 250, 300, 350, 400], "Mo in a cycle": [-0.055, -0.34, -0.34, -0.34, -0.38, -0.27, -0.28], "Mo from the precursor alone": [0, 0, 0, 0, 0, 0, -0.015], "at_100_°C_where_the_cycles_give_no_growth": {"left_on_each_nm2": {"Si*": 18, "Cl*": 6.8, "H*": 5.8, "MoCl3*": 0.055}}}, "optB88-vdW": {"outcomes": {"50 °C": "no growth of Mo, with solid MoSi2 favoured", "75 °C": "no growth of Mo, with solid Mo3Si favoured", "100 to 425 °C": "etching", "450 to 500 °C": "self-limited growth", "525 to 650 °C": "etching"}, "°C": [100, 150, 200, 250, 300, 350, 400], "Mo in a cycle": [-0.57, -0.58, -0.6, -0.64, -0.71, -0.54, -1.3], "Mo from the precursor alone": [0, 0, 0, 0, 0, -0.031, -2.1], "where_the_layer_swings_from_cycle_to_cycle_so_that_the_last_ones'_mean_is_given": "75 °C", "at_75_°C_where_the_cycles_give_no_growth": {"left_on_each_nm2": {"Si*": 14, "H*": 4.3, "MoCl3*": 2.5, "SiCl*": 2.3}}}, "RPBE": {"outcomes": {"50 to 650 °C": "etching"}, "°C": [100, 150, 200, 250, 300, 350, 400], "Mo in a cycle": [-1.4, -1.4, -1.9, -2.1, -2.6, -9.3, -130], "Mo from the precursor alone": [0, 0, -0.4, -2.0, -2.5, -12, -140]}, "rev-vdW-DF2, if every adsorbate crowds every other": {"50 to 175 °C": "no growth of Mo, with solid MoCl2 favoured", "200 to 325 °C": "no growth of Mo, with solid MoSi2 favoured", "350 °C": "no growth of Mo", "375 to 650 °C": "etching"}, "rev-vdW-DF2, if a metal atom can join or leave the film with one halogen, as at a kink": {"50 °C": "etching, with solid Mo3Si favoured", "75 to 350 °C": "etching", "375 to 400 °C": "no growth of Mo", "425 to 650 °C": "etching"}}, "one_simulated_cycle": {"about": "Cycle 10 of rev-vdW-DF2's simulation at 450 °C, on each nm². Only the largest amounts are given.", "doses": [{"dose": "MoCl5", "gases_given_off_less_taken_up": {"MoCl5(g)": -680, "MoCl4(g)": 680, "Cl2(g)": 310, "SiCl4(g)": 8.1, "SiCl2(g)": 6.7, "Cl(g)": 0.055}, "left_after_its_purge": {"MoCl3*": 2.9, "SiCl3*": 2.3, "Mo*": 1.2, "Cl*": 0.93, "Si*": 0.46}}, {"dose": "SiH4", "gases_given_off_less_taken_up": {"H2(g)": 29, "SiH4(g)": -16, "HCl(g)": 5.3, "SiCl4(g)": 1.1}, "left_after_its_purge": {"Si*": 18, "Cl*": 6.5, "Mo*": 1.2}}]}, "simulated_window_up_to_400_°C": {"rev-vdW-DF2": "none", "r²SCAN+rVV10": "none", "optB88-vdW": "none", "RPBE": "none", "agreement": "No functional has one.", "rev-vdW-DF2, if every adsorbate crowds every other": "none", "rev-vdW-DF2, if a metal atom can join or leave the film with one halogen, as at a kink": "none", "solids_within_a_cycle": "At 450 °C rev-vdW-DF2 favours solid MoCl2 after MoCl5, by 0.33 eV an atom; and MoSi2 after SiH4, by 0.89 eV an atom. The model keeps such atoms on top, for another dose to remove, so a real film may be less pure, or that solid."}}